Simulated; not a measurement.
{"formula": "NaZnInCl6", "space_group": "P-31c", "property": "band gap", "method": {"name": "HSE06, without phonons or spin–orbit coupling, but for the values that name the coupling", "program": "dft"}, "notes": ["HSE06's band edges were sought on its k-mesh, at points where the ground state's bands lie at or near their edges, and where its own levels pointed to a narrower gap. So a place that symmetry doesn't fix is usually taken from those bands, and is only rough.", "Coordinates of k are in the reciprocal axes of the conventional cell."], "structure": {"cell": {"a": 6.366, "c": 12.09}, "sites": [["Na", "2b", 0, 0, 0], ["Zn", "2c", "1/3", "2/3", 0.25], ["In", "2d", "2/3", "1/3", 0.25], ["Cl", "12i", 0.0081, 0.3616, 0.1331]], "relaxed_in": "r²SCAN+rVV10", "starting_structure": "a calculated one from the Alexandria database"}, "values": {"band_gap_eV": 5.1, "gap_type": "indirect", "valence_top_at": "near k = (0.26, −0.13, 0.43)", "conduction_bottom_at": "Γ", "least_direct_gap_eV": 5.15, "least_direct_gap_at": "Γ", "band_gap_with_spin_orbit_eV": 5.1}, "ground_state": {"method": "r²SCAN+rVV10", "program": "dft", "energy_above_hull_meV_per_atom": 4, "band_gap_eV": 4.27, "magnetic_order": "none"}, "notes_on_the_results": {"notes": ["Spin–orbit coupling doesn't change the gap in r²SCAN on this structure, and so is taken not to change HSE06's."], "on_the_method": {"known_error": "In our tests on ten ionic halides to which it gave 4 to 6 eV, HSE06 was 1.1 to 2.6 eV narrower than the measured band gap."}}, "run_times": {"this_property": ["HSE06 single point with band energies (18 atoms, 18 k-points, bands at 5 k-points): 17 s on 16 vCPUs (AMD EPYC).", "r²SCAN single point, 2 runs (18 atoms): 6 s (32 k-points) and 20 s (108 k-points) on 4 vCPUs (Intel Xeon).", "r²SCAN single point with band energies (18 atoms, 32 k-points, bands at 39 k-points): 38 s on 16 vCPUs (Intel Xeon).", "r²SCAN single point with band energies (18 atoms, 32 k-points, bands at 22 k-points): 21 s on 4 vCPUs (Intel Xeon).", "r²SCAN+SOC single point with band energies (18 atoms, 32 k-points, with a search for the band edges over many further k-points): 19 s on 16 vCPUs (Intel Xeon).", "Together these used 23 vCPU-minutes.", "Of these, the runs added for a study of the band edges with spin–orbit coupling (methods run: r²SCAN, r²SCAN+SOC) used 18 vCPU-minutes.", "A calculation may also rest on runs that weren't added for it."]}}